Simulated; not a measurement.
{"series": "surface segregation, as the face changes (dopant: Pb; crystal: Si; cover: Cl)", "what_changes": "the face", "about": "These values are gathered from the members' own records, and the series may have further members that aren't given here. A pair of members is compared in the methods that have both. The methods disagree on it if two put it in opposite orders, each by more than any stated margin, and it's otherwise too close to tell if one is within that margin. Signs are counted likewise. A percentage is null where the mean size is within the margin. Agreement between methods doesn't show that they're right.", "quantities": [{"quantity": "the segregation energy from a deep layer to the lowest site in the outermost layer of the atoms that it replaces, with any cover left in place, in eV", "methods_and_checks": ["Plane-wave PAW DFT on slabs in the DFT code, with no zero-point terms. The structures were relaxed with r²SCAN+rVV10, and any other method is a single point on those. This sort of step missed our check against measurements. Against 6 measured segregation enthalpies on Si(001) and Ge(001), r²SCAN+rVV10 was off by 0.29 eV on average (53% of their mean size), and too low in 4. On the same structures the error was 0.30 eV (53%) in HSE06-D3(BJ), 0.26 eV (47%) in rev-vdW-DF2, 0.28 eV (51%) in RPBE. Of 9 differences over 0.3 eV between those cases, r²SCAN+rVV10 had the right sign in 8, and was off by 0.39 eV (72%) on average. The references are all one laboratory's, from growth that may not have reached equilibrium, and no compound was checked. RPBE has no dispersion term, so can put a state that dispersion binds, as it does a large adsorbed molecule, far too high. The methods' agreement is therefore also counted without it. "], "members": [{"member": "(001)-2×1", "r²SCAN+rVV10": -0.06, "HSE06-D3(BJ)": 0.05, "rev-vdW-DF2": -0.12, "RPBE": -0.16, "ωB97M-V": 0.12}, {"member": "(110)", "r²SCAN+rVV10": 0.28, "HSE06-D3(BJ)": 0.42, "rev-vdW-DF2": 0.2, "RPBE": 0.17, "ωB97M-V": 0.44}], "agreement": {"margin": 0.03, "all methods but RPBE": {"on_each_member's_sign": {"agree": 1, "disagree": 1}, "on_each_pair's_order": {"agree": 1, "disagree": 0}}, "all methods": {"on_each_member's_sign": {"agree": 1, "disagree": 1}, "on_each_pair's_order": {"agree": 1, "disagree": 0}}, "HSE06-D3(BJ) against r²SCAN+rVV10": {"on_each_member's_sign": {"agree": 1, "disagree": 1}, "on_each_pair's_order": {"agree": 1, "disagree": 0}, "mean_difference": 0.125, "mean_absolute_difference_as_percent_of_the_mean_size": 73.5, "mean_absolute_difference_in_changes_between_members_as_percent_of_their_mean_size": 8.8}, "rev-vdW-DF2 against r²SCAN+rVV10": {"on_each_member's_sign": {"agree": 2, "disagree": 0}, "on_each_pair's_order": {"agree": 1, "disagree": 0}, "mean_difference": -0.07, "mean_absolute_difference_as_percent_of_the_mean_size": 41.2, "mean_absolute_difference_in_changes_between_members_as_percent_of_their_mean_size": 5.9}, "ωB97M-V against r²SCAN+rVV10": {"on_each_member's_sign": {"agree": 1, "disagree": 1}, "on_each_pair's_order": {"agree": 1, "disagree": 0}, "mean_difference": 0.17, "mean_absolute_difference_as_percent_of_the_mean_size": 100.0, "mean_absolute_difference_in_changes_between_members_as_percent_of_their_mean_size": 5.9}, "RPBE against r²SCAN+rVV10": {"on_each_member's_sign": {"agree": 2, "disagree": 0}, "on_each_pair's_order": {"agree": 1, "disagree": 0}, "mean_difference": -0.105, "mean_absolute_difference_as_percent_of_the_mean_size": 61.8, "mean_absolute_difference_in_changes_between_members_as_percent_of_their_mean_size": 2.9}}}, {"quantity": "the segregation energy from a deep layer to the lowest site in the second outermost layer of the atoms that it replaces, with any cover left in place, in eV", "methods_and_checks": ["Plane-wave PAW DFT on slabs in the DFT code, with no zero-point terms. The structures were relaxed with r²SCAN+rVV10, and any other method is a single point on those. This sort of step missed our check against measurements. Against 6 measured segregation enthalpies on Si(001) and Ge(001), r²SCAN+rVV10 was off by 0.29 eV on average (53% of their mean size), and too low in 4. On the same structures the error was 0.30 eV (53%) in HSE06-D3(BJ), 0.26 eV (47%) in rev-vdW-DF2, 0.28 eV (51%) in RPBE. Of 9 differences over 0.3 eV between those cases, r²SCAN+rVV10 had the right sign in 8, and was off by 0.39 eV (72%) on average. The references are all one laboratory's, from growth that may not have reached equilibrium, and no compound was checked. RPBE has no dispersion term, so can put a state that dispersion binds, as it does a large adsorbed molecule, far too high. The methods' agreement is therefore also counted without it. "], "members": [{"member": "(001)-2×1", "r²SCAN+rVV10": -0.22, "HSE06-D3(BJ)": -0.16, "rev-vdW-DF2": -0.23, "RPBE": -0.19, "ωB97M-V": -0.18}, {"member": "(110)", "r²SCAN+rVV10": -0.1, "HSE06-D3(BJ)": -0.02, "rev-vdW-DF2": -0.14, "RPBE": -0.1, "ωB97M-V": -0.09}], "agreement": {"margin": 0.03, "all methods but RPBE": {"on_each_member's_sign": {"agree": 1, "disagree": 0, "too_close_to_tell": 1}, "on_each_pair's_order": {"agree": 1, "disagree": 0}}, "all methods": {"on_each_member's_sign": {"agree": 1, "disagree": 0, "too_close_to_tell": 1}, "on_each_pair's_order": {"agree": 1, "disagree": 0}}, "HSE06-D3(BJ) against r²SCAN+rVV10": {"on_each_member's_sign": {"agree": 1, "disagree": 0, "too_close_to_tell": 1}, "on_each_pair's_order": {"agree": 1, "disagree": 0}, "mean_difference": 0.07, "mean_absolute_difference_as_percent_of_the_mean_size": 43.8, "mean_absolute_difference_in_changes_between_members_as_percent_of_their_mean_size": 16.7}, "rev-vdW-DF2 against r²SCAN+rVV10": {"on_each_member's_sign": {"agree": 2, "disagree": 0}, "on_each_pair's_order": {"agree": 1, "disagree": 0}, "mean_difference": -0.025, "mean_absolute_difference_as_percent_of_the_mean_size": 15.6, "mean_absolute_difference_in_changes_between_members_as_percent_of_their_mean_size": 25.0}, "ωB97M-V against r²SCAN+rVV10": {"on_each_member's_sign": {"agree": 2, "disagree": 0}, "on_each_pair's_order": {"agree": 1, "disagree": 0}, "mean_difference": 0.025, "mean_absolute_difference_as_percent_of_the_mean_size": 15.6, "mean_absolute_difference_in_changes_between_members_as_percent_of_their_mean_size": 25.0}, "RPBE against r²SCAN+rVV10": {"on_each_member's_sign": {"agree": 2, "disagree": 0}, "on_each_pair's_order": {"agree": 1, "disagree": 0}, "mean_difference": 0.015, "mean_absolute_difference_as_percent_of_the_mean_size": 9.4, "mean_absolute_difference_in_changes_between_members_as_percent_of_their_mean_size": 25.0}}}]}